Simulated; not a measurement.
{"formula": "TlBiTe2", "space_group": "R-3m", "property": "point defect", "of": {"defect": "Tl vacancy"}, "method": {"name": "HSE06 supercell at one k-point, with the atoms held where r²SCAN+rVV10 left them after a search in PBEsol, and corrected for its size", "program": "VASP 6.6.1, with our DFT code for the band gap and the permittivities, and pydefect 0.10.1 for the correction"}, "notes": ["Charges from +1 to −1 were calculated, in a supercell of 48 atoms whose images lie 12.2 Å apart. There, at one mean-value k-point, away from Γ, VASP relaxed eight defect structures with PBEsol, and then, with r²SCAN+rVV10, the best at each charge that the defect held. A relaxation stops, often at its first step in the second functional, once it is predicted to gain under 4 meV more in the first or 8 meV in the second, and that gain is counted. One that runs out of steps may have up to 50 meV left. The size correction (after Kumagai and Oba) uses a static permittivity of 65 to 114 by axis.", "A shallow level's depth isn't the hybrid's own, since the model takes its mass and permittivity from the study in r²SCAN.", "The remaining notes are on the crystal's structure and ground state.", "Without spin–orbit coupling, the gap in r²SCAN+rVV10 of a compound of Pb, Bi or Po can be far wider than the real one, as it is in PbTe and Bi₂Te₃.", "With spin–orbit coupling a gap in r²SCAN+rVV10 is usually too narrow, so it needn't be nearer the real one than the gap without."], "caution": "Some of these results are doubtful; see the notes after them.", "structure": {"cell": {"a": 4.522, "c": 23.504}, "sites": [["Tl", "3a", 0, 0, 0], ["Bi", "3b", 0, 0, 0.5], ["Te", "6c", 0, 0, 0.242]], "relaxed_in": "r²SCAN+rVV10", "starting_structure": "a calculated one from the Materials Project"}, "values": {"host_band_gap_eV": 0.67, "stable_charges": [0, -1], "transition_levels": [{"charges": "0/-1", "above_valence_band_eV": 0.0, "below_conduction_band_eV": 0.67, "kind": "shallow acceptor"}]}, "ground_state": {"method": "r²SCAN+rVV10", "program": "our DFT code", "energy_above_hull_meV_per_atom": 0, "magnetic_order": "none"}, "notes_on_the_results": {"notes": ["VASP then ran HSE06 on two of the defect's structures and on the perfect cell, with the atoms held. Those are the states that were stable in r²SCAN or might become so, and the hybrid hasn't tested any other charge. The valence-band top is the perfect cell's highest level, moved by r²SCAN's step from its k-point to the true top, and the gap of 0.7 eV is HSE06's by our DFT code. Spin–orbit coupling is left out, and may narrow that gap by up to about 1 eV.", "As the Fermi level rises through the gap, the defect's charge goes from 0 to −1. (0/−1) is shallow: no deeper state of its hole was found, and a hydrogen-like model with a calculated band mass of 0.16 free-electron masses binds it by under 0.01 eV. No positive state was found to be stable in the gap.", "Counting from the valence-band top, the study from r²SCAN+rVV10's energies, in the same gap, has (0/−1) shallow, under 0.01 eV from the valence-band top by a hydrogen-like model.", "At a charge of −1, its 6 nearest Te (at first 3.38 Å away) move about 0.05 Å inwards.", "In HSE06 some of the charge is in a band at a charge of 0, so that state is left out.", "These further numbers aren't settled. A state at a charge of 0 isn't counted, since some of the charge is in a band. If it is counted, then by HSE06's own states, at 0 and −1, (0/−1) lies 0.19 eV inside the valence band. The energy of so spread a hole depends on the cell. At its one k-point, the perfect crystal's highest filled level lies 0.31 eV below the valence-band top, and the hole gains up to 0.08 eV by exchange with itself."], "on_the_method": {"known_error": "This sort of defect wasn't checked systematically, but donors' levels deeper than 0.1 eV were 0.3 eV from measured ones on average, and anion vacancies' 0.5 eV."}}, "run_times": {"this_property": ["Our DFT code, r²SCAN single point, 2 runs (4 atoms): 7 s (64 k-points) and 10 s (256 k-points) on 4 vCPUs (AMD EPYC).", "Our DFT code, r²SCAN single point with band energies, 3 runs (4 atoms, 196 k-points): from 5 s (bands at 11 k-points) to 15 s (bands at 98 k-points) on 4 vCPUs (AMD EPYC), summing to 27 s.", "Our DFT code, HSE06 single point with band energies (4 atoms, 108 k-points, bands at 2 k-points): 33 s on 16 vCPUs (AMD EPYC).", "Our DFT code, r²SCAN single point with band energies (4 atoms, 196 k-points, bands at 4 k-points): 8 s on 4 vCPUs (Intel Xeon 6975P-C).", "Our DFT code, r²SCAN DFPT Γ-point phonons, permittivity and Born charges with their ground state (4 atoms, 256 k-points, further k-points of its own for the field's response): 3.3 min on 4 vCPUs (Intel Xeon Platinum 8175M).", "pydefect, finite-size charge corrections, 8 runs: 2 to 4 s each on 4 vCPUs, summing to 20 s.", "Its runs, timed or not, include those on the perfect crystal, and the semilocal search for the defect's structures."]}}